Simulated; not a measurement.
{"formula": "La2MgCu", "space_group": "P4/mmm", "property": "orbital make-up of the electronic states", "method": {"name": "r²SCAN, with Löwdin's projections of the states", "program": "our DFT code", "known_error": "In our tests on 61 crystals, our DFT code and VASP agreed within 0.05 eV on a centre and 1 point on a share nine times in ten, but another choice of orbitals often changes a share by 10 to 60% of itself, and typically moves a centre by 0.1 eV, or by 0.3 for an early metal's d and 0.7 for a metal's p."}, "notes": ["Our DFT code projects the states on free atoms' orbitals, made orthogonal by Löwdin's method, and our own script averages over energy, so counts and shares are approximate.", "A shell's centre is the mean energy of the middle 80% of its filled states, over all its element's atoms, and its marks are the means around their 10% and 90% points. Its count includes its share of the bonds, so a formally empty shell has one too.", "Energies are from the Fermi level, and states are counted down to −12 eV, or −17 for La 5d. A shell may have gaps between its marks, so its centre is a mean and needn't be a level. Weight in a distant band can pull a mark far out, and the centre too.", "Densities of states are of both spins, and are converged to about 5%, except beside narrow peaks and in dips. Those at the Fermi level are averaged over about 0.1 eV, so beside a steep edge they take in its tail.", "The rest of the states lies in shells that aren't named, such as most elements' outer s, or in no orbital, as between the atoms. Most metals' empty p shells aren't projected on, so their neighbours' counts and shares take in part of that weight.", "The d shell of La is wide enough to take in part of the neighbours' states, so its weight in the filled states and at the Fermi level can be too high.", "The f shell of La is empty in the free atom, so its count is mixed in from other states, and its weight in the filled states and at the Fermi level depends much on the projection."], "structure": {"cell": {"a": 3.756, "c": 7.864}, "sites": [["La", "2g", 0, 0, 0.2884], ["Mg", "1c", 0.5, 0.5, 0], ["Cu", "1d", 0.5, 0.5, 0.5]], "relaxed_in": "r²SCAN", "starting_structure": "a calculated one from the Alexandria database"}, "values": {"filled_shells": {"La 5d": {"electrons_per_atom": 2.6, "centre_eV": -1.55, "lower_mark_eV": -3.5, "upper_mark_eV": -0.2}, "La 4f": {"electrons_per_atom": 0.1, "centre_eV": -1.14, "lower_mark_eV": -3.2, "upper_mark_eV": -0.1}, "Cu 3d": {"electrons_per_atom": 9.7, "centre_eV": -3.08, "lower_mark_eV": -3.4, "upper_mark_eV": -2.7}}, "states_at_the_fermi_level_per_eV_per_atom": 1.11, "mean_states_per_eV_per_atom_in_ranges_from_the_fermi_level": {"−1.5 to 0 eV": 0.77, "−0.3 to 0 eV": 0.8, "0 to 0.3 eV": 1.16, "0 to 1.5 eV": 1.22}, "shares_at_the_fermi_level_percent": {"La 5d": 74, "La 4f": 6, "Cu 3d": 5, "the rest": 15}, "states_at_the_fermi_level_per_eV_per_atom_of_its_element": {"La 5d": 1.64, "La 4f": 0.13, "Cu 3d": 0.23}}, "ground_state": {"method": "r²SCAN", "program": "our DFT code", "energy_above_hull_meV_per_atom": 36, "magnetic_order": "none"}, "notes_on_the_results": {"notes": ["Within 1.5 eV of the Fermi level the density of states, per eV and atom and averaged over about 0.1 eV, is highest (2.01) at the upper end of that range. Within 1.5 eV of the Fermi level it is lowest (0.34) at the lower end of that range."]}, "run_times": {"this_property": ["Our DFT code, r²SCAN single point with density of states (4 atoms, 500 k-points, 2,916-point k-mesh for the density of states): 28 s on 4 vCPUs (AMD EPYC)."]}}